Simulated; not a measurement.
{"material": "amorphous Cu₅₅Zr₄₅", "family": "amorphous metals", "design": {"base": "Cu", "second": "Zr", "second_percent": 45, "third": null, "third_percent": 0, "fourth": null, "fourth_percent": 0}, "nominal_atomic_percent": {"Cu": 55.0, "Zr": 45.0}, "method": "One cell of this glass, which learned potentials quenched from the melt and DFT then relaxed. One cell's values scatter about the glass's. So fast a quench leaves more disorder than a real glass has, and the composition may really crystallise or unmix. VASP then calculated the cells in r²SCAN at one k-point, without spin. A cell counts as relaxed if no force is over 0.15 eV/Å. For the moduli, our DFT code relaxed the atoms of this cell further, to a tolerance of 0.01 eV/Å, in r²SCAN at one k-point, at VASP's volume and with spin treated as in VASP. No atom moved by more than 0.07 Å. Our DFT code then relaxed the atoms again under each of six strains, at ±1%. A cell gives no moduli if an atom then moves by over 0.15 Å. One k-point is coarse for a metal, so a finer mesh could move the moduli either way. The moduli are Voigt's averages, an upper bound. Neighbours are counted within the mean of their solid-angle shells, and their means are over the atoms. The mean bond length averages each kind of bond's median. The formation energy is from the elements' crystals and molecules, whose runs had their own cutoff and k-meshes, with no correction.", "check_against_measurements": {"summary": "Against measurements on amorphous metals, this method's mean error, and its root-mean-square error in a change, were: density 3% high and 9% (31 cases); Young's modulus 9% low and 17% (58 cases, and 2 with no value). Over amorphous materials of all sorts, they were 1% high and 2% for 50 bond lengths, and 1% high and 13% for 53 coordination numbers. No formation energy or thermal conductivity was compared. Magnetisations were compared almost only for alloys rich in Fe, Co and Ni. The spins start parallel, so a dilute alloy can keep a moment here and really be no ferromagnet, as Co₄₅Y₅₅ did, with 0.12 T. Moduli for which DFT relaxed the atoms under strain, as here, weren't compared with measurements. In those that were, a learned potential proposed how the atoms shift, which relaxes them less fully, and so gives stiffer values. So this record's method is probably further below measured moduli, on average, than that comparison shows.", "properties": {"density": {"bar": "missed, with an error in a change of 9%, against a bar of 5.5% and 80% for predicting no change", "least_change_taken_as_resolved": "10%"}, "Young's modulus": {"bar": "unchecked", "least_change_taken_as_resolved": "22%"}}}, "atoms_in_the_cell": {"Cu": 54, "Zr": 44}, "density_g_per_cm3": 7.531, "youngs_modulus_gpa": 69.669, "mean_coordination": 12.082, "mean_bond_length_angstrom": 2.866, "formation_energy_ev_per_atom": -0.057, "bulk_modulus_gpa": 121.507, "shear_modulus_gpa": 24.803, "failures": [], "structure_from_the_learned_potential": {"cubic_cell_side_angstrom": 11.806, "positions_angstrom": {"Cu": [[9.547, 10.073, 4.357], [7.464, 8.832, 3.131], [3.736, 10.682, 8.37], [4.667, 10.722, 5.88], [6.474, 10.395, 7.905], [6.996, 4.582, 8.356], [4.583, 3.851, 7.661], [9.57, 8.999, 1.903], [10.707, 11.132, 2.359], [4.071, 3.707, 5.236], [8.511, 9.738, 9.52], [1.166, 10.84, 8.509], [7.35, 8.712, 0.579], [11.177, 5.906, 4.452], [6.503, 5.106, 1.897], [2.506, 8.779, 1.594], [8.352, 6.724, 1.703], [0.575, 0.312, 10.743], [9.478, 1.042, 6.794], [1.39, 11.115, 1.604], [11.427, 4.862, 11.199], [2.331, 6.426, 2.124], [11.593, 4.144, 8.574], [11.8, 9.251, 0.884], [11.757, 6.484, 9.394], [3.213, 5.863, 6.995], [10.13, 2.003, 10.578], [3.799, 7.624, 11.536], [11.236, 11.058, 6.386], [10.609, 8.259, 5.714], [0.606, 11.37, 4.149], [9.295, 3.056, 8.208], [4.371, 5.405, 3.348], [7.821, 3.167, 10.214], [6.094, 3.862, 3.908], [0.726, 2.063, 4.534], [4.44, 0.29, 1.805], [7.61, 1.952, 3.511], [5.686, 10.492, 3.458], [3.684, 3.089, 2.639], [1.367, 4.242, 1.037], [10.503, 11.158, 9.017], [9.407, 1.614, 1.749], [0.142, 9.556, 10.32], [7.936, 1.289, 11.644], [5.298, 8.432, 4.566], [11.059, 3.579, 2.999], [0.652, 2.743, 10.659], [6.898, 6.538, 3.864], [9.366, 7.395, 3.825], [7.34, 10.78, 11.299], [5.164, 10.05, 0.875], [2.419, 1.064, 3.107], [8.999, 10.441, 7.153]], "Zr": [[7.719, 11.317, 2.114], [1.585, 9.394, 6.298], [5.187, 7.64, 2.009], [10.042, 1.025, 4.252], [10.81, 3.574, 5.926], [2.785, 1.411, 9.146], [0.588, 6.268, 6.768], [2.656, 10.388, 11.114], [9.674, 7.807, 11.289], [10.659, 8.538, 8.237], [8.68, 4.55, 3.618], [6.106, 2.544, 1.27], [3.119, 10.301, 3.662], [3.969, 4.993, 0.557], [5.212, 3.263, 10.141], [11.71, 1.488, 8.208], [5.811, 5.715, 6.076], [11.197, 6.096, 1.844], [2.303, 0.511, 6.087], [5.535, 9.04, 10.159], [7.502, 7.428, 8.537], [1.226, 7.208, 11.533], [2.899, 7.255, 4.633], [4.673, 8.397, 7.14], [2.05, 3.395, 6.907], [2.188, 4.673, 9.743], [5.176, 1.189, 7.45], [9.093, 3.95, 0.613], [0.209, 1.718, 1.444], [8.028, 0.67, 8.973], [0.198, 8.762, 3.465], [4.691, 6.196, 9.261], [1.685, 4.449, 3.871], [6.835, 6.025, 11.287], [4.992, 1.376, 4.259], [7.472, 2.903, 6.192], [7.245, 11.578, 5.463], [5.237, 0.312, 10.664], [2.292, 8.044, 8.903], [9.381, 5.27, 9.54], [9.992, 11.182, 11.632], [9.098, 5.884, 6.467], [3.034, 1.908, 0.262], [7.687, 8.513, 5.78]]}}, "structure_relaxed_by_dft": {"cubic_cell_side_angstrom": 11.797, "positions_angstrom": {"Cu": [[9.516, 10.114, 4.347], [7.41, 8.803, 3.086], [3.765, 10.695, 8.364], [4.719, 10.713, 5.884], [6.436, 10.395, 7.939], [6.998, 4.551, 8.301], [4.538, 3.831, 7.644], [9.576, 8.993, 1.924], [10.75, 11.131, 2.397], [4.0, 3.765, 5.173], [8.506, 9.722, 9.602], [1.217, 10.85, 8.546], [7.394, 8.719, 0.561], [11.133, 5.942, 4.47], [6.528, 5.074, 1.863], [2.506, 8.718, 1.648], [8.338, 6.739, 1.713], [0.612, 0.351, 10.733], [9.501, 0.984, 6.856], [1.363, 11.087, 1.628], [11.378, 4.866, 11.178], [2.333, 6.382, 2.038], [11.635, 4.122, 8.595], [11.788, 9.175, 0.938], [11.728, 6.466, 9.376], [3.187, 5.924, 7.024], [10.158, 1.96, 10.544], [3.755, 7.482, 11.439], [11.205, 10.981, 6.411], [10.468, 8.354, 5.79], [0.588, 11.315, 4.244], [9.326, 3.013, 8.213], [4.364, 5.341, 3.225], [7.882, 3.194, 10.192], [6.09, 3.876, 3.919], [0.716, 2.039, 4.649], [4.311, 0.259, 1.819], [7.549, 1.942, 3.469], [5.693, 10.537, 3.481], [3.584, 3.035, 2.584], [1.339, 4.238, 0.997], [10.478, 11.238, 9.018], [9.424, 1.643, 1.788], [0.175, 9.647, 10.399], [7.981, 1.316, 11.65], [5.226, 8.426, 4.483], [11.053, 3.54, 2.965], [0.641, 2.764, 10.659], [6.878, 6.508, 3.841], [9.314, 7.424, 3.848], [7.352, 10.818, 11.357], [5.281, 10.149, 0.938], [2.333, 1.025, 3.145], [8.957, 10.369, 7.204]], "Zr": [[7.844, 11.273, 2.19], [1.635, 9.357, 6.314], [5.177, 7.638, 1.902], [10.0, 1.076, 4.297], [10.818, 3.669, 5.942], [2.81, 1.468, 9.095], [0.521, 6.353, 6.781], [2.689, 10.351, 11.184], [9.684, 7.748, 11.28], [10.77, 8.634, 8.312], [8.718, 4.493, 3.638], [6.082, 2.435, 1.274], [3.101, 10.265, 3.727], [4.001, 4.93, 0.512], [5.29, 3.175, 10.153], [11.779, 1.489, 8.127], [5.785, 5.716, 6.049], [11.13, 6.092, 1.855], [2.407, 0.545, 6.119], [5.541, 9.006, 10.192], [7.504, 7.495, 8.472], [1.2, 7.199, 11.461], [2.888, 7.166, 4.586], [4.61, 8.372, 7.124], [2.002, 3.496, 6.854], [2.244, 4.653, 9.746], [5.239, 1.247, 7.4], [9.039, 3.967, 0.626], [0.2, 1.738, 1.396], [7.972, 0.644, 8.996], [0.213, 8.696, 3.537], [4.79, 6.144, 9.207], [1.619, 4.436, 3.785], [6.9, 5.982, 11.238], [4.945, 1.428, 4.26], [7.576, 2.893, 6.125], [7.26, 11.59, 5.461], [5.206, 0.237, 10.576], [2.304, 8.04, 8.908], [9.379, 5.298, 9.427], [10.034, 11.188, 11.645], [8.96, 5.921, 6.393], [3.037, 1.881, 0.198], [7.554, 8.6, 5.736]]}}, "run_times": ["tight r²SCAN relaxation in our DFT code, 6 runs (98 to 102 atoms): 34 to 118 s each on 16 vCPUs (AMD EPYC, Intel Xeon).", "r²SCAN relaxations in our DFT code at a strain of each sign, 31 runs (98 to 102 atoms): 68 to 244 s each on 16 vCPUs (AMD EPYC, Intel Xeon)."]}